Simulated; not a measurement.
{"material": "amorphous Al₀.₆Mg₀.₄O₁.₁₁N₀.₁₂ on GaN", "family": "amorphous insulators on GaN and silicon carbide", "design": {"channel": "GaN", "host": "Al", "guest": "Mg", "share": 0.4, "nitrogen": 0.1}, "what": "one cell of amorphous Al₀.₆Mg₀.₄O₁.₁₁N₀.₁₂", "formula": "Al35Mg23N7O65", "method": "Quenched from the melt with the learned potential PET-MAD, which also gave the vibrations, and relaxed with its cell in r²SCAN (our DFT code). The gap with vibrations is from one snapshot, so its difference from the gap at rest is noisy. A gap is at Γ. It passes over one filled level for every 20 anions, and up to as many empty ones that are spread over fewer than ten atoms. The optical permittivity is from r²SCAN in VASP.", "check_against_measurements": {"summary": "Barriers for holes were compared with 18 photoemission values from three groups, mostly of simple oxides on GaN. A change of insulator within one group's values was 0.63 eV off, against 1.03 eV for predicting no change, but among the metal oxides alone it was hardly better than predicting no change. Barriers for electrons failed the same check (1.6 eV off, no better than no change), and oxynitrides, the interface's own dipole and the other properties are unchecked.", "properties": {"barrier for holes": {"bar": "missed, with an error in a change of 0.63 eV, where 0.5 was allowed and predicting no change gives 1.03", "least_change_taken_as_resolved": "0.65 eV"}}, "failed": {"barrier for electrons": "an error in a change of 1.63 eV, against a bar of 0.50 and 1.60 for predicting no change"}}, "known_limit": "Against 12 measured cases on GaN and SiC, ten of this method's conduction edges were within about 0.8 eV, as often high as low. MgO's was about 3 eV too low, and that of an oxide of Al and Ti 1.5 eV too high. So a change in the barrier for electrons between insulators was no better than predicting none.", "caveats": ["By our own rule, a cell is partly crystallised if its cations' strongest Bragg peak is over half a perfect crystal's. Glassy ones have 0.15 to 0.4 of it, and some lie between.", "The hybrid's gaps of these glasses can miss those of real films by about 2 eV either way. Silica's is 9.9 eV against a measured 8.9 (Afanas'ev and Stesmans, 2000), and MgO's barriers on GaN are 2.3 eV for holes and 0.1 for electrons, against a measured 1.2 and 2.8 (Supardan and colleagues, 2019)."], "quench_ps": 13.8, "partly_crystallised": false, "density_g_cm3": 2.831, "optical_permittivity_zz": 2.809, "gap_ev": {"r2scan": 3.613, "hse06": 4.531, "dielectric_dependent_pbe0": 6.217, "dielectric_dependent_pbe0_with_vibrations": 5.948}, "cations": {"Al": {"anions_around": 4.143, "median_bond_angstrom": 1.79}, "Mg": {"anions_around": 4.652, "median_bond_angstrom": 2.045}}, "largest_force_left_ev_angstrom": 0.045, "structure_from_learned_potential": {"lattice_angstrom": [[11.603, 0.0, 0.0], [0.0, 11.603, 0.0], [0.0, 0.0, 11.603]], "sites_fractional": [["O", 0.3413, 0.296, 0.3891], ["Al", 0.3218, 0.234, 0.2483], ["Al", 0.9553, 0.2152, 0.9591], ["Mg", 0.8418, 0.247, 0.7208], ["O", 0.0749, 0.1051, 0.5897], ["O", 0.3101, 0.6793, 0.9313], ["O", 0.4827, 0.3324, 0.622], ["O", 0.7186, 0.0258, 0.4225], ["Al", 0.0296, 0.4438, 0.7383], ["O", 0.1163, 0.3066, 0.482], ["Al", 0.6638, 0.0441, 0.28], ["O", 0.5733, 0.2954, 0.9369], ["O", 0.9156, 0.5125, 0.8047], ["Mg", 0.9308, 0.6041, 0.2643], ["O", 0.3955, 0.498, 0.7569], ["O", 0.3083, 0.6964, 0.6284], ["O", 0.8756, 0.5132, 0.1329], ["Mg", 0.9845, 0.7095, 0.8052], ["Al", 0.0762, 0.2108, 0.1417], ["O", 0.1621, 0.9152, 0.3188], ["O", 0.543, 0.101, 0.5681], ["O", 0.3487, 0.2833, 0.8749], ["Mg", 0.7878, 0.8714, 0.4616], ["O", 0.6433, 0.5291, 0.2853], ["O", 0.8468, 0.7667, 0.3063], ["Al", 0.3885, 0.5635, 0.618], ["O", 0.8472, 0.2849, 0.8877], ["O", 0.5398, 0.7389, 0.9025], ["Al", 0.5403, 0.7391, 0.0577], ["Al", 0.2531, 0.9319, 0.4369], ["Al", 0.6469, 0.6344, 0.5787], ["Mg", 0.9057, 0.0468, 0.1058], ["O", 0.4123, 0.3202, 0.1593], ["Mg", 0.9934, 0.4013, 0.4076], ["Al", 0.2302, 0.3981, 0.4291], ["O", 0.53, 0.9781, 0.2584], ["Al", 0.1696, 0.6166, 0.597], ["Al", 0.624, 0.7985, 0.7907], ["N", 0.5012, 0.5718, 0.0817], ["Al", 0.3314, 0.0133, 0.8034], ["O", 0.1344, 0.6537, 0.7478], ["O", 0.557, 0.8675, 0.6746], ["Al", 0.7849, 0.7961, 0.9728], ["Al", 0.2182, 0.3387, 0.9346], ["Mg", 0.4557, 0.5855, 0.9006], ["O", 0.2688, 0.2656, 0.6501], ["O", 0.3548, 0.5436, 0.2548], ["Mg", 0.7999, 0.209, 0.3577], ["O", 0.674, 0.663, 0.7264], ["Al", 0.4552, 0.8453, 0.2786], ["O", 0.0631, 0.0623, 0.1658], ["O", 0.5001, 0.6357, 0.5537], ["O", 0.0476, 0.5066, 0.5994], ["Al", 0.633, 0.3569, 0.6106], ["O", 0.534, 0.7226, 0.2918], ["Al", 0.9354, 0.0631, 0.5345], ["Mg", 0.0961, 0.9718, 0.8909], ["Al", 0.1195, 0.2484, 0.6227], ["Al", 0.4744, 0.1887, 0.9174], ["Al", 0.7992, 0.835, 0.1812], ["O", 0.1723, 0.8924, 0.561], ["Mg", 0.3958, 0.2044, 0.5263], ["O", 0.7033, 0.3441, 0.7411], ["O", 0.712, 0.3636, 0.0871], ["O", 0.2956, 0.8888, 0.8734], ["O", 0.8426, 0.6853, 0.8965], ["O", 0.3124, 0.0717, 0.1969], ["O", 0.2643, 0.0806, 0.4752], ["O", 0.9445, 0.1461, 0.4085], ["Al", 0.3748, 0.3435, 0.7317], ["Mg", 0.7397, 0.4465, 0.4011], ["O", 0.0028, 0.2998, 0.701], ["O", 0.7067, 0.2653, 0.5054], ["Mg", 0.2667, 0.7553, 0.7777], ["O", 0.6635, 0.1891, 0.2551], ["Al", 0.8434, 0.3601, 0.16], ["O", 0.1922, 0.063, 0.7753], ["O", 0.0033, 0.879, 0.7812], ["O", 0.0521, 0.6541, 0.9816], ["O", 0.7345, 0.8831, 0.8586], ["N", 0.4204, 0.8479, 0.1122], ["N", 0.4705, 0.0759, 0.8158], ["N", 0.164, 0.8738, 0.0598], ["O", 0.9444, 0.9145, 0.4907], ["O", 0.9038, 0.7008, 0.6478], ["Al", 0.0519, 0.7667, 0.0833], ["O", 0.9476, 0.0645, 0.9301], ["Mg", 0.6839, 0.5318, 0.0882], ["O", 0.2577, 0.4546, 0.0276], ["Al", 0.4418, 0.0106, 0.1332], ["Al", 0.2061, 0.0274, 0.6228], ["Mg", 0.0307, 0.8166, 0.3692], ["O", 0.1153, 0.2413, 0.9911], ["Al", 0.953, 0.613, 0.5395], ["O", 0.1301, 0.4768, 0.3422], ["O", 0.0647, 0.7033, 0.2258], ["O", 0.8537, 0.3588, 0.3131], ["O", 0.6814, 0.49, 0.5524], ["O", 0.699, 0.7382, 0.4875], ["Mg", 0.6923, 0.6852, 0.3328], ["Al", 0.3015, 0.8148, 0.0059], ["Al", 0.7071, 0.3524, 0.9027], ["O", 0.4941, 0.1216, 0.0543], ["Mg", 0.862, 0.9829, 0.7918], ["O", 0.8886, 0.5478, 0.4204], ["Al", 0.5042, 0.5832, 0.2457], ["Al", 0.6925, 0.1149, 0.5474], ["Al", 0.5038, 0.0109, 0.6802], ["O", 0.0782, 0.6958, 0.4925], ["O", 0.1707, 0.2481, 0.2496], ["N", 0.9254, 0.236, 0.114], ["Mg", 0.1976, 0.6052, 0.2735], ["Al", 0.7776, 0.5822, 0.8033], ["O", 0.9086, 0.8408, 0.0692], ["N", 0.8183, 0.0845, 0.6446], ["Al", 0.3765, 0.4644, 0.1191], ["N", 0.6948, 0.7513, 0.0979], ["Mg", 0.1143, 0.1575, 0.3952], ["Mg", 0.5825, 0.2603, 0.1206], ["Mg", 0.4347, 0.798, 0.5645], ["O", 0.7104, 0.5065, 0.9153], ["Al", 0.1824, 0.9752, 0.1802], ["Mg", 0.9183, 0.5504, 0.9768], ["O", 0.3796, 0.8554, 0.4096], ["O", 0.145, 0.4271, 0.835], ["Mg", 0.0231, 0.8312, 0.6162], ["Mg", 0.1836, 0.5732, 0.9143], ["O", 0.3556, 0.9669, 0.6527], ["O", 0.7759, 0.9818, 0.1967], ["O", 0.2729, 0.5036, 0.5367]]}, "structure_after_r2scan": {"lattice_angstrom": [[11.572, 0.017, -0.24], [0.017, 11.732, -0.274], [-0.24, -0.274, 11.424]], "sites_fractional": [["O", 0.3501, 0.2905, 0.388], ["Al", 0.3419, 0.243, 0.239], ["Al", 0.9599, 0.213, 0.958], ["Mg", 0.8373, 0.2508, 0.7044], ["O", 0.075, 0.1072, 0.5794], ["O", 0.2979, 0.6824, 0.932], ["O", 0.4876, 0.3228, 0.6291], ["O", 0.7102, 0.9982, 0.4422], ["Al", 0.0245, 0.4466, 0.7241], ["O", 0.1114, 0.2942, 0.45], ["Al", 0.6746, 0.0371, 0.2978], ["O", 0.587, 0.2816, 0.9067], ["O", 0.9165, 0.5166, 0.7964], ["Mg", 0.9566, 0.6049, 0.2672], ["O", 0.3897, 0.4981, 0.7479], ["O", 0.2977, 0.689, 0.6259], ["O", 0.8784, 0.5119, 0.1417], ["Mg", 0.9668, 0.7039, 0.8014], ["Al", 0.0939, 0.2419, 0.1397], ["O", 0.1495, 0.942, 0.3258], ["O", 0.5403, 0.0891, 0.5834], ["O", 0.3551, 0.2825, 0.8705], ["Mg", 0.7852, 0.8533, 0.5256], ["O", 0.6445, 0.5407, 0.2705], ["O", 0.8656, 0.7667, 0.3014], ["Al", 0.3777, 0.5578, 0.6059], ["O", 0.8487, 0.2732, 0.8776], ["O", 0.5386, 0.7329, 0.8979], ["Al", 0.543, 0.7424, 0.0567], ["Al", 0.2545, 0.9346, 0.4399], ["Al", 0.6347, 0.6223, 0.5661], ["Mg", 0.9151, 0.0739, 0.131], ["O", 0.4337, 0.3299, 0.1587], ["Mg", 0.9897, 0.416, 0.42], ["Al", 0.2203, 0.3837, 0.3896], ["O", 0.535, 0.982, 0.2623], ["Al", 0.1609, 0.6082, 0.5856], ["Al", 0.6285, 0.7815, 0.7884], ["N", 0.4986, 0.5767, 0.0766], ["Al", 0.3314, 0.9992, 0.8063], ["O", 0.1207, 0.6459, 0.739], ["O", 0.565, 0.8543, 0.6702], ["Al", 0.7839, 0.7908, 0.9754], ["Al", 0.2202, 0.3369, 0.9211], ["Mg", 0.4406, 0.5904, 0.8985], ["O", 0.2637, 0.2722, 0.6438], ["O", 0.3576, 0.5455, 0.2526], ["Mg", 0.7914, 0.2238, 0.3875], ["O", 0.6679, 0.6418, 0.7195], ["Al", 0.4578, 0.8529, 0.277], ["O", 0.0836, 0.103, 0.1982], ["O", 0.4865, 0.63, 0.5428], ["O", 0.0311, 0.5075, 0.5818], ["Al", 0.6328, 0.3601, 0.6129], ["O", 0.5371, 0.7323, 0.2886], ["Al", 0.9283, 0.0547, 0.5405], ["Mg", 0.1035, 0.9693, 0.8979], ["Al", 0.1175, 0.2533, 0.599], ["Al", 0.481, 0.184, 0.9158], ["Al", 0.8124, 0.8443, 0.1854], ["O", 0.1691, 0.8953, 0.5563], ["Mg", 0.3959, 0.2003, 0.5269], ["O", 0.7179, 0.3951, 0.741], ["O", 0.7144, 0.3515, 0.0921], ["O", 0.2771, 0.8866, 0.876], ["O", 0.8256, 0.6767, 0.8902], ["O", 0.3203, 0.0832, 0.1948], ["O", 0.2739, 0.0781, 0.4892], ["O", 0.9223, 0.1296, 0.4111], ["Al", 0.3757, 0.3443, 0.7294], ["Mg", 0.7407, 0.471, 0.3851], ["O", 0.9937, 0.3073, 0.6673], ["O", 0.7159, 0.2467, 0.5451], ["Mg", 0.2506, 0.7496, 0.7769], ["O", 0.6623, 0.1827, 0.2813], ["Al", 0.8501, 0.3644, 0.1684], ["O", 0.1965, 0.0618, 0.7764], ["O", 0.0063, 0.873, 0.7909], ["O", 0.0468, 0.6542, 0.984], ["O", 0.7345, 0.8761, 0.8603], ["N", 0.4225, 0.8542, 0.1087], ["N", 0.4714, 0.0563, 0.8289], ["N", 0.161, 0.8856, 0.0686], ["O", 0.9411, 0.9094, 0.5001], ["O", 0.8929, 0.7242, 0.6354], ["Al", 0.0553, 0.7713, 0.0868], ["O", 0.9551, 0.0625, 0.9475], ["Mg", 0.6805, 0.5256, 0.0968], ["O", 0.2635, 0.4551, 0.0156], ["Al", 0.4498, 0.0154, 0.1321], ["Al", 0.2048, 0.031, 0.6238], ["Mg", 0.0272, 0.8243, 0.3741], ["O", 0.1204, 0.2442, 0.9824], ["Al", 0.9423, 0.6275, 0.5329], ["O", 0.1117, 0.4861, 0.3308], ["O", 0.0824, 0.7123, 0.2284], ["O", 0.8482, 0.3579, 0.3242], ["O", 0.6631, 0.4772, 0.5287], ["O", 0.699, 0.7185, 0.4814], ["Mg", 0.7048, 0.6995, 0.3152], ["Al", 0.2945, 0.8192, 0.0099], ["Al", 0.718, 0.3464, 0.9175], ["O", 0.5018, 0.1286, 0.0606], ["Mg", 0.8641, 0.9776, 0.8078], ["O", 0.8813, 0.5597, 0.4098], ["Al", 0.5031, 0.5943, 0.243], ["Al", 0.6892, 0.0954, 0.5645], ["Al", 0.5046, 0.9947, 0.6882], ["O", 0.0727, 0.6966, 0.4899], ["O", 0.2041, 0.3057, 0.2238], ["N", 0.9394, 0.2518, 0.1134], ["Mg", 0.2041, 0.6073, 0.2823], ["Al", 0.7625, 0.5455, 0.798], ["O", 0.9123, 0.8374, 0.0699], ["N", 0.8211, 0.0691, 0.6587], ["Al", 0.3821, 0.4653, 0.1131], ["N", 0.6966, 0.7616, 0.1048], ["Mg", 0.0886, 0.1265, 0.3847], ["Mg", 0.5918, 0.2549, 0.1427], ["Mg", 0.423, 0.7914, 0.565], ["O", 0.7327, 0.4968, 0.938], ["Al", 0.186, 0.9927, 0.1872], ["Mg", 0.906, 0.5553, 0.9806], ["O", 0.3721, 0.8513, 0.4013], ["O", 0.1422, 0.4226, 0.8222], ["Mg", 0.0302, 0.8329, 0.623], ["Mg", 0.174, 0.5707, 0.9128], ["O", 0.3573, 0.9446, 0.6566], ["O", 0.7889, 0.9905, 0.206], ["O", 0.2603, 0.4973, 0.5169]]}, "run_times": ["r²SCAN and HSE06 on the channel's crystal in our DFT code (4 atoms): 11 s on 16 vCPUs (Intel Xeon).", "melt, quench and vibrations of the glass with PET-MAD, 6 runs (130 atoms): 2,244 to 2,586 s each on 4 vCPUs (AMD EPYC).", "r²SCAN relaxation of the glass in our DFT code, 6 runs (130 atoms): 217 to 1,119 s each on 16 vCPUs (Intel Xeon).", "levels of the glass in our DFT code, once with HSE06 and twice with dielectric-dependent PBE0, 6 runs (130 atoms): 269 to 366 s each on 16 vCPUs (Intel Xeon).", "melt and quench of the insulator on the channel with PET-MAD, 10 runs (311 atoms): 1,454 to 2,115 s each on 16 vCPUs (AMD EPYC).", "r²SCAN relaxation of the stack in our DFT code, 10 runs (401 atoms): 315 to 1,125 s each on 16 vCPUs (Intel Xeon)."]}